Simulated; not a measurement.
{"series": "Cu adatoms at steps of Ag", "what_changes": "the step", "about": "These values are gathered from the members' own records, and the series may have further members that aren't given here. A pair of members is compared in the methods that have both. The methods disagree on it if two put it in opposite orders, each by more than any stated margin, and it's otherwise too close to tell if one is within that margin. Signs are counted likewise. A percentage is null where the mean size is within the margin. Agreement between methods doesn't show that they're right.", "quantities": [{"quantity": "barrier for hopping along the step's foot, in eV", "methods_and_checks": ["Plane-wave PAW in the DFT code. Sites and paths were searched on a learned potential that was corrected to each member's first method, and were converged in every semilocal one, while any hybrid's values are single points. The steps lie only four to six rows apart, and wider terraces weren't tried. That, the slab's thinness and its k-mesh can each move a small value by a large part of itself. A barrier for hopping is the highest saddle on the lowest route that was found from the adatom's lowest site to a copy of it, less that site's energy. Against 5 measured barriers along steps, r²SCAN+rVV10's median error is 35% (0.27 eV), and against 10 measured Ehrlich–Schwoebel barriers it is 0.15 eV (120% of their mean size), with 0.68 eV the worst. PBEsol's are 39% and 136%, and RPBE's 30% and 98%. Always guessing the median measured value would err by 18% and 0.05 eV (44%), so both miss our marks. It was noticed afterwards that one measured descent probably counts from a trap at the step's brink. Counted so, r²SCAN+rVV10's median error falls to 0.10 eV (85%), which still misses. Real steps have kinks, at which descent can be easier."], "members": [{"member": "a B step (with a triangular microfacet) of Ag(111)", "r²SCAN+rVV10": 0.309, "PBEsol": 0.324, "RPBE": 0.24}, {"member": "a close-packed step of Ag(100)", "r²SCAN+rVV10": 0.44, "PBEsol": 0.459, "RPBE": 0.341}, {"member": "an A step (with a square microfacet) of Ag(111)", "r²SCAN+rVV10": 0.403, "PBEsol": 0.432, "RPBE": 0.327}], "agreement": {"margin": 0.02, "all methods": {"on_each_member's_sign": {"agree": 3, "disagree": 0}, "on_each_pair's_order": {"agree": 2, "disagree": 0, "too_close_to_tell": 1}}, "PBEsol against r²SCAN+rVV10": {"on_each_member's_sign": {"agree": 3, "disagree": 0}, "on_each_pair's_order": {"agree": 3, "disagree": 0}, "mean_difference": 0.021, "mean_absolute_difference_as_percent_of_the_mean_size": 5.5, "mean_absolute_difference_in_changes_between_members_as_percent_of_their_mean_size": 10.7}, "RPBE against r²SCAN+rVV10": {"on_each_member's_sign": {"agree": 3, "disagree": 0}, "on_each_pair's_order": {"agree": 2, "disagree": 0, "too_close_to_tell": 1}, "mean_difference": -0.0813, "mean_absolute_difference_as_percent_of_the_mean_size": 21.2, "mean_absolute_difference_in_changes_between_members_as_percent_of_their_mean_size": 22.9}}}, {"quantity": "Ehrlich–Schwoebel barrier, by a hop, in eV", "methods_and_checks": ["Plane-wave PAW in the DFT code. Sites and paths were searched on a learned potential that was corrected to each member's first method, and were converged in every semilocal one, while any hybrid's values are single points. The steps lie only four to six rows apart, and wider terraces weren't tried. That, the slab's thinness and its k-mesh can each move a small value by a large part of itself. An Ehrlich–Schwoebel barrier is the descent's saddle less that of the terrace's hop. Against 5 measured barriers along steps, r²SCAN+rVV10's median error is 35% (0.27 eV), and against 10 measured Ehrlich–Schwoebel barriers it is 0.15 eV (120% of their mean size), with 0.68 eV the worst. PBEsol's are 39% and 136%, and RPBE's 30% and 98%. Always guessing the median measured value would err by 18% and 0.05 eV (44%), so both miss our marks. It was noticed afterwards that one measured descent probably counts from a trap at the step's brink. Counted so, r²SCAN+rVV10's median error falls to 0.10 eV (85%), which still misses. Real steps have kinks, at which descent can be easier."], "members": [{"member": "a B step (with a triangular microfacet) of Ag(111)", "r²SCAN+rVV10": 0.377, "PBEsol": 0.355, "RPBE": 0.225}, {"member": "a close-packed step of Ag(100)", "r²SCAN+rVV10": 0.252, "PBEsol": 0.218, "RPBE": 0.112}, {"member": "an A step (with a square microfacet) of Ag(111)", "r²SCAN+rVV10": 0.44, "PBEsol": 0.44, "RPBE": 0.284}], "agreement": {"margin": 0.02, "all methods": {"on_each_member's_sign": {"agree": 3, "disagree": 0}, "on_each_pair's_order": {"agree": 3, "disagree": 0}}, "PBEsol against r²SCAN+rVV10": {"on_each_member's_sign": {"agree": 3, "disagree": 0}, "on_each_pair's_order": {"agree": 3, "disagree": 0}, "mean_difference": -0.0187, "mean_absolute_difference_as_percent_of_the_mean_size": 5.2, "mean_absolute_difference_in_changes_between_members_as_percent_of_their_mean_size": 18.1}, "RPBE against r²SCAN+rVV10": {"on_each_member's_sign": {"agree": 3, "disagree": 0}, "on_each_pair's_order": {"agree": 3, "disagree": 0}, "mean_difference": -0.149, "mean_absolute_difference_as_percent_of_the_mean_size": 41.9, "mean_absolute_difference_in_changes_between_members_as_percent_of_their_mean_size": 8.5}}}, {"quantity": "Ehrlich–Schwoebel barrier, by exchange, in eV", "methods_and_checks": ["Plane-wave PAW in the DFT code. Sites and paths were searched on a learned potential that was corrected to each member's first method, and were converged in every semilocal one, while any hybrid's values are single points. The steps lie only four to six rows apart, and wider terraces weren't tried. That, the slab's thinness and its k-mesh can each move a small value by a large part of itself. An Ehrlich–Schwoebel barrier is the descent's saddle less that of the terrace's hop. Against 5 measured barriers along steps, r²SCAN+rVV10's median error is 35% (0.27 eV), and against 10 measured Ehrlich–Schwoebel barriers it is 0.15 eV (120% of their mean size), with 0.68 eV the worst. PBEsol's are 39% and 136%, and RPBE's 30% and 98%. Always guessing the median measured value would err by 18% and 0.05 eV (44%), so both miss our marks. It was noticed afterwards that one measured descent probably counts from a trap at the step's brink. Counted so, r²SCAN+rVV10's median error falls to 0.10 eV (85%), which still misses. Real steps have kinks, at which descent can be easier."], "members": [{"member": "a B step (with a triangular microfacet) of Ag(111)", "r²SCAN+rVV10": 0.049, "PBEsol": 0.075, "RPBE": 0.033}, {"member": "a close-packed step of Ag(100)", "r²SCAN+rVV10": -0.273, "PBEsol": -0.253, "RPBE": -0.204}, {"member": "an A step (with a square microfacet) of Ag(111)", "r²SCAN+rVV10": 0.168, "PBEsol": 0.211, "RPBE": 0.136}], "agreement": {"margin": 0.02, "all methods": {"on_each_member's_sign": {"agree": 3, "disagree": 0}, "on_each_pair's_order": {"agree": 3, "disagree": 0}}, "PBEsol against r²SCAN+rVV10": {"on_each_member's_sign": {"agree": 3, "disagree": 0}, "on_each_pair's_order": {"agree": 3, "disagree": 0}, "mean_difference": 0.0297, "mean_absolute_difference_as_percent_of_the_mean_size": 18.2, "mean_absolute_difference_in_changes_between_members_as_percent_of_their_mean_size": 5.2}, "RPBE against r²SCAN+rVV10": {"on_each_member's_sign": {"agree": 3, "disagree": 0}, "on_each_pair's_order": {"agree": 3, "disagree": 0}, "mean_difference": 0.007, "mean_absolute_difference_as_percent_of_the_mean_size": 23.9, "mean_absolute_difference_in_changes_between_members_as_percent_of_their_mean_size": 22.9}}}, {"quantity": "energy at the step's foot, from the terrace, in eV", "methods_and_checks": ["Plane-wave PAW in the DFT code. Sites and paths were searched on a learned potential that was corrected to each member's first method, and were converged in every semilocal one, while any hybrid's values are single points. The steps lie only four to six rows apart, and wider terraces weren't tried. That, the slab's thinness and its k-mesh can each move a small value by a large part of itself. It is negative where the step's foot binds the adatom more strongly than the terrace does. It wasn't checked against measurements."], "members": [{"member": "a B step (with a triangular microfacet) of Ag(111)", "r²SCAN+rVV10": -0.617, "PBEsol": -0.616, "RPBE": -0.411}, {"member": "a close-packed step of Ag(100)", "r²SCAN+rVV10": -0.312, "PBEsol": -0.306, "RPBE": -0.193}, {"member": "an A step (with a square microfacet) of Ag(111)", "r²SCAN+rVV10": -0.648, "PBEsol": -0.634, "RPBE": -0.453}], "agreement": {"margin": 0.02, "all methods": {"on_each_member's_sign": {"agree": 3, "disagree": 0}, "on_each_pair's_order": {"agree": 2, "disagree": 0, "too_close_to_tell": 1}}, "PBEsol against r²SCAN+rVV10": {"on_each_member's_sign": {"agree": 3, "disagree": 0}, "on_each_pair's_order": {"agree": 2, "disagree": 0, "too_close_to_tell": 1}, "mean_difference": 0.007, "mean_absolute_difference_as_percent_of_the_mean_size": 1.3, "mean_absolute_difference_in_changes_between_members_as_percent_of_their_mean_size": 3.9}, "RPBE against r²SCAN+rVV10": {"on_each_member's_sign": {"agree": 3, "disagree": 0}, "on_each_pair's_order": {"agree": 3, "disagree": 0}, "mean_difference": 0.173, "mean_absolute_difference_as_percent_of_the_mean_size": 33.0, "mean_absolute_difference_in_changes_between_members_as_percent_of_their_mean_size": 25.9}}}, {"quantity": "adsorption energy at the step's foot, in eV", "methods_and_checks": ["Plane-wave PAW in the DFT code. Sites and paths were searched on a learned potential that was corrected to each member's first method, and were converged in every semilocal one, while any hybrid's values are single points. The steps lie only four to six rows apart, and wider terraces weren't tried. That, the slab's thinness and its k-mesh can each move a small value by a large part of itself. An adsorption energy is from the clean slab and the free atom, and is negative where the atom binds. Against 26 measured adsorption energies of metal atoms, nearly all on metals, r²SCAN+rVV10's median error is 26% (0.53 eV; always guessing the measured median gives 15%), and it binds too strongly in 21. That misses our mark of 10%."], "members": [{"member": "a B step (with a triangular microfacet) of Ag(111)", "r²SCAN+rVV10": -3.397, "PBEsol": -3.371, "RPBE": -2.396}, {"member": "a close-packed step of Ag(100)", "r²SCAN+rVV10": -3.367, "PBEsol": -3.355, "RPBE": -2.348}, {"member": "an A step (with a square microfacet) of Ag(111)", "r²SCAN+rVV10": -3.392, "PBEsol": -3.371, "RPBE": -2.401}], "agreement": {"margin": 0.02, "all methods": {"on_each_member's_sign": {"agree": 3, "disagree": 0}, "on_each_pair's_order": {"agree": 0, "disagree": 0, "too_close_to_tell": 3}}, "PBEsol against r²SCAN+rVV10": {"on_each_member's_sign": {"agree": 3, "disagree": 0}, "on_each_pair's_order": {"agree": 0, "disagree": 0, "too_close_to_tell": 3}, "mean_difference": 0.0197, "mean_absolute_difference_as_percent_of_the_mean_size": 0.6, "mean_absolute_difference_in_changes_between_members_as_percent_of_their_mean_size": null}, "RPBE against r²SCAN+rVV10": {"on_each_member's_sign": {"agree": 3, "disagree": 0}, "on_each_pair's_order": {"agree": 2, "disagree": 0, "too_close_to_tell": 1}, "mean_difference": 1.0, "mean_absolute_difference_as_percent_of_the_mean_size": 29.6, "mean_absolute_difference_in_changes_between_members_as_percent_of_their_mean_size": null}}}]}